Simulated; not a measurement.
{"formula": "Ba6Au2In", "space_group": "Immm", "property": "orbital make-up of the electronic states", "method": {"name": "r²SCAN, with Löwdin's projections of the states", "program": "our DFT code", "known_error": "In our tests on 61 crystals, our DFT code and VASP agreed within 0.05 eV on a centre and 1 point on a share nine times in ten, but another choice of orbitals often changes a share by 10 to 60% of itself, and typically moves a centre by 0.1 eV, or by 0.3 for an early metal's d and 0.7 for a metal's p."}, "notes": ["Our DFT code projects the states on free atoms' orbitals, made orthogonal by Löwdin's method, and our own script averages over energy, so counts and shares are approximate.", "The values leave out spin–orbit coupling.", "The remaining notes are on the crystal's structure and ground state.", "r²SCAN can give a metal moments that are too large, or that the real one lacks, and can choose the wrong order."], "caution": "Some of these results are doubtful; see the notes after them.", "values": {"filled_shells": null, "shares_at_the_fermi_level_percent": null}, "structure": {"cell": {"a": 10.892, "b": 11.716, "c": 12.04}, "sites": [["Ba", "8l", 0, 0.3168, 0.2416], ["Ba", "8m", 0.1858, 0, 0.1597], ["Ba", "8n", 0.283, 0.3278, 0], ["Au", "4g", 0, 0.1767, 0], ["Au", "4i", 0, 0, 0.3773], ["In", "2b", 0, 0.5, 0.5], ["In", "2d", 0.5, 0, 0.5]], "relaxed_in": "r²SCAN", "starting_structure": "a calculated one from the Alexandria database"}, "ground_state": {"method": "r²SCAN", "program": "our DFT code", "energy_above_hull_meV_per_atom": 15, "magnetic_order": "ferromagnetic"}, "notes_on_the_results": {"notes": ["A run for this analysis departs from the ground state's: a moment differs by 0.31 μB. So one of the two isn't converged, or they are in different states. For that reason its figures, which follow, don't count as the crystal's values. Filled states per atom, of the shells that this analysis covers, with their centre, and in brackets their mean energies around the 10% and the 90% mark: Ba 5p, 6.0 electrons at −14.47 eV (−14.77 to −14.23); Au 5d, 9.8 electrons at −4.66 eV (−5.06 to −4.33); In 5s, 1.7 electrons at −4.84 eV (−5.34 to −3.25); In 5p, 3.5 electrons at −0.74 eV (−2.74 to −0.18). Energies are from the Fermi level, and states are counted down to −12 eV, or −17 for Ba 5p, In 5s and In 5p. A shell may have gaps between its marks, and a little weight in a distant band can pull either one far out.", "A run for this analysis departs from the ground state's: a moment differs by 0.31 μB. So one of the two isn't converged, or they are in different states. For that reason its figures, which follow, don't count as the crystal's values. States at the Fermi level, per eV and per atom of each element: Ba 5d 0.773, Au 5d 0.031, In 5s 0.031 and In 5p 0.690. So the states there are 69% Ba 5d, 1% Au 5d, 10% In 5p and 19% in other orbitals. The d shell of Ba is wide enough to take in part of its neighbours' states, so its share can be too high. All the states, of both spins, per eV and atom: 0.744 at the Fermi level. Below it they average 0.954 over 0.3 eV and 0.805 over 1.5 eV, and above it 1.045 and 1.174. Within 1.5 eV of the Fermi level, and averaged over about 0.1 eV, that density is highest (1.82) at +1.45 eV. It is lowest (0.39) at the lower end of that range."]}, "run_times": {"this_property": ["Our DFT code, r²SCAN single point with density of states, 8 runs (18 atoms, 9×9×9 k-mesh for the density of states, spin-polarised): from 6.1 min (5×5×5 k-mesh) to 14 min (7×7×7 k-mesh) on 16 vCPUs, summing to 82 min.", "Of these, the runs added for the analysis of the shells (methods run: r²SCAN) used 10 vCPU-hours.", "Of these, the runs added for the analysis of the Fermi level (methods run: r²SCAN) used 12 vCPU-hours.", "A calculation may also rest on runs that weren't added for it."]}}